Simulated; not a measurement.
{"formula": "CsTl2TmCl6", "space_group": "R3", "property": "refractive index and optical absorption", "method": {"name": "r²SCAN+rVV10 by independent particles, moved to HSE06's gap, without excitons, local fields, phonons or spin–orbit coupling", "program": "our DFT code", "known_error": "We have no test with 4f electrons held in the core, and in our tests on 54 other crystals with direct gaps over 1.2 eV, it missed the refractive index measured below the gap by 3% on average."}, "notes": ["The 4f electrons of Tm are held in the core, so every transition from or to them is missing, and the real crystal can absorb light below these onsets.", "The onsets share the error of HSE06's gap. In our tests on ten halides of Tl or Pb, HSE06 without spin–orbit coupling missed the measured gap by 0.3 eV on average, either way.", "In our tests on five halides of Tl or Pb, HSE06's gap with the coupling was 0.4 to 1.0 eV narrower than the measured one.", "Coordinates of k are in the reciprocal axes of the conventional cell.", "The remaining notes are on the crystal's structure and ground state.", "Tm is calculated as trivalent, with its 4f electrons held in the core, so their moment and levels are left out. Its PAW file is pslibrary's, regenerated with an added f projector that was set by agreement with VASP.", "Tm's empty 4f level may really lie below the conduction band, and narrow the gap.", "The gap in r²SCAN+rVV10 is usually too narrow, unless a real 4f level lies inside it.", "With spin–orbit coupling a gap in r²SCAN+rVV10 is usually too narrow, so it needn't be nearer the real one than the gap without.", "The ground state's values with spin–orbit coupling are our DFT code's without it, plus the changes that VASP finds in r²SCAN, since our DFT code can't add it with our PAW files that hold 4f electrons in the core."], "caution": "Some of these results are doubtful; see the notes after them.", "values": {"refractive_index_at_long_wavelengths": 1.8, "electronic_permittivity": 3.23, "refractive_index_at_589_nm": 1.84, "refractive_index_at_589_nm_by_polarisation": {"across c": 1.85, "along c": 1.82}, "birefringence_at_long_wavelengths": 0.026, "birefringence_at_589_nm": 0.029, "abbe_number": 29, "onset_of_direct_absorption_at_1_per_μm_eV": 5.4, "onset_above_band_gap_eV": 0.17, "onset_of_direct_absorption_at_10_per_μm_eV": 5.41, "direct_absorption_at_589_nm_per_μm": 0, "efficiency_of_an_ideal_solar_cell_0.5_μm_thick_by_direct_absorption_percent": 0.0}, "structure": {"cell": {"a": 7.98, "c": 18.266}, "sites": [["Cs", "3a", 0, 0, 0], ["Tl", "3a", 0, 0, 0.2242], ["Tl", "3a", 0, 0, 0.7477], ["Tm", "3a", 0, 0, 0.525], ["Cl", "9b", 0.0791, 0.3743, 0.1173], ["Cl", "9b", 0.0925, 0.6903, 0.2828]], "relaxed_in": "r²SCAN+rVV10", "starting_structure": "a calculated one from the Alexandria database"}, "ground_state": {"method": "r²SCAN+rVV10", "program": "our DFT code", "energy_above_hull_meV_per_atom": 55, "magnetic_order_without_4f_moments": "none"}, "notes_on_the_results": {"notes": ["Every transition is moved up by 0.64 eV, which makes the least direct gap 5.40 eV, as in HSE06. The band gap in HSE06 is 5.23 eV, and without phonons nothing is absorbed between the two.", "The transition across r²SCAN+rVV10's least direct gap, at a point near k = (0.46, −0.45, 1.16), is allowed: its Kane energy 2|p|²/m is 1.66 eV, as a mean over polarisations (1.7 across c and 1.5 along c).", "Up to 12 eV, the mean ε₂, smoothed by 0.1 eV, has peaks of 4.6 at 6.5 eV, 5.1 at 7.3 eV and 3.4 at 10.2 eV.", "Spin–orbit coupling, which is left out, narrows the least direct gap by an estimated 0.39 eV, and may move the onsets by as much.", "The remaining notes are on the crystal's structure and ground state.", "The crystal's relaxation moved far from the starting structure.", "The ground state's band edges weren't searched for again with spin–orbit coupling, so its gap with that may be too wide."]}, "run_times": {"this_property": ["Our DFT code, HSE06 single point with band energies (10 atoms, 16 k-points, bands at 3 k-points): 29 s on 16 vCPUs (AMD EPYC).", "Our DFT code, r²SCAN+rVV10 single point with independent-particle optics (10 atoms, 4×4×4 k-mesh, 107 bands, k·p interpolation between the k-points): 34 s on 4 vCPUs (AMD EPYC).", "Our DFT code, r²SCAN+rVV10 single point with independent-particle optics (10 atoms, 4×4×4 k-mesh, 1 k-point for the optics, 37 empty bands): 26 s on 4 vCPUs (AMD EPYC).", "Together these used 12 vCPU-minutes."]}}